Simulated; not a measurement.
{"series": "SiH2N(C(CH3)(NCH(CH3)2))(CH(CH3)2)*, on the clean faces of conductors", "what_changes": "the face", "about": "These values are gathered from the members' own records, and the series may have further members that aren't given here. A pair of members is compared in the methods that have both. The methods disagree on it if two put it in opposite orders, each by more than any stated margin, and it's otherwise too close to tell if one is within that margin. Signs are counted likewise. A percentage is null where the mean size is within the margin. Agreement between methods doesn't show that they're right.", "quantities": [{"quantity": "the energy of 8 CH4(g) + 2 NH3(g) + SiH4(g) → SiH2N(C(CH3)(NCH(CH3)2))(CH(CH3)2)* + 11.5 H2(g), in eV", "methods_and_checks": ["Plane-wave PAW DFT. rev-vdW-DF2 made the structures and vibrations, from starts that learned potentials proposed, and r²SCAN+rVV10, optB88-vdW and RPBE are single points on those structures. optB88-vdW is close kin to rev-vdW-DF2, so their agreement shows little, and RPBE has no dispersion, so it binds large fragments too weakly. A star marks what is adsorbed. Each fragment is alone in its cell on a clean face, where a film that grows is crowded and rough. Energies are electronic, with no zero-point energy unless they say so. Against 9 binding energies of H, O and small molecules on Ru, Rh and Ir, derived from measurements, the mean absolute error was 0.33 eV (29% of the mean size) in rev-vdW-DF2, 0.49 (43%) in r²SCAN+rVV10, 0.33 (29%) in optB88-vdW and 0.29 (25%) in RPBE. In rev-vdW-DF2, all of them were too strong. RPBE's error is mostly that of NH₃ and two alkanes, which it binds too weakly or not at all. In rev-vdW-DF2, 7 differences between them of over 0.2 eV (0.61 on average) were 25% off, and 100% had the right sign. So rev-vdW-DF2 missed our pass mark (0.2 eV and 25%, with differences under 50% off and 85% right in sign). Trends between faces are barely tested. No measured case had a halogen, a precursor or a large ligand, or was on Mo or a compound."], "members": [{"member": "Co(0001)", "rev-vdW-DF2": 4.12, "r²SCAN+rVV10": 4.84, "optB88-vdW": 4.05, "RPBE": 8.36}, {"member": "CoSi(100)", "rev-vdW-DF2": 4.0, "r²SCAN+rVV10": 4.69, "optB88-vdW": 3.86, "RPBE": 7.99}, {"member": "CoSi₂(110)", "rev-vdW-DF2": 4.52, "r²SCAN+rVV10": 5.09, "optB88-vdW": 4.41, "RPBE": 8.45}, {"member": "CoSi₂(111)", "rev-vdW-DF2": 4.38, "r²SCAN+rVV10": 5.01, "optB88-vdW": 4.27, "RPBE": 7.95}, {"member": "Cu(111)", "rev-vdW-DF2": 5.24, "r²SCAN+rVV10": 5.73, "optB88-vdW": 5.04, "RPBE": 8.93}, {"member": "NiSi(010)", "rev-vdW-DF2": 3.88, "r²SCAN+rVV10": 4.44, "optB88-vdW": 3.82, "RPBE": 7.59}, {"member": "NiSi(111)", "rev-vdW-DF2": 4.29, "r²SCAN+rVV10": 4.99, "optB88-vdW": 4.13, "RPBE": 7.99}, {"member": "NiSi₂(111)", "rev-vdW-DF2": 5.01, "r²SCAN+rVV10": 5.71, "optB88-vdW": 4.81, "RPBE": 8.65}, {"member": "δ-Ni₂Si(100)", "rev-vdW-DF2": 3.6, "r²SCAN+rVV10": 4.06, "optB88-vdW": 3.63, "RPBE": 7.4}], "agreement": {"margin": 0.05, "all methods but RPBE": {"on_each_member's_sign": {"agree": 9, "disagree": 0}, "on_each_pair's_order": {"agree": 33, "disagree": 0, "too_close_to_tell": 3}}, "all methods": {"on_each_member's_sign": {"agree": 9, "disagree": 0}, "on_each_pair's_order": {"agree": 29, "disagree": 2, "too_close_to_tell": 5}}, "r²SCAN+rVV10 against rev-vdW-DF2": {"on_each_member's_sign": {"agree": 9, "disagree": 0}, "on_each_pair's_order": {"agree": 34, "disagree": 0, "too_close_to_tell": 2}, "mean_difference": 0.613, "mean_absolute_difference_as_percent_of_the_mean_size": 14.1, "mean_absolute_difference_in_changes_between_members_as_percent_of_their_mean_size": 18.4}, "optB88-vdW against rev-vdW-DF2": {"on_each_member's_sign": {"agree": 9, "disagree": 0}, "on_each_pair's_order": {"agree": 35, "disagree": 0, "too_close_to_tell": 1}, "mean_difference": -0.113, "mean_absolute_difference_as_percent_of_the_mean_size": 2.8, "mean_absolute_difference_in_changes_between_members_as_percent_of_their_mean_size": 13.8}, "RPBE against rev-vdW-DF2": {"on_each_member's_sign": {"agree": 9, "disagree": 0}, "on_each_pair's_order": {"agree": 31, "disagree": 2, "too_close_to_tell": 3}, "mean_difference": 3.81, "mean_absolute_difference_as_percent_of_the_mean_size": 87.8, "mean_absolute_difference_in_changes_between_members_as_percent_of_their_mean_size": 38.3}}}]}